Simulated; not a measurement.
{"formula": "EuPdH3", "space_group": "Pm-3m", "property": "Mössbauer parameters", "of": {"nucleus": "151Eu"}, "method": {"name": "r²SCAN", "program": "dft", "known_error": "In our tests its isomer shifts missed 26 measured ones by 1.3 mm/s on average, of a range of 14."}, "notes": ["The parameters are for atoms at rest. Velocities are for the γ ray of 21.54 keV.", "The isomer shift is against EuF₃, from the density at the nucleus by a straight line that is fitted to the measured shifts of 26 sites. It spreads the shifts of Eu(II) about half as widely again as they are measured. For Eu(III) it has held only in oxides and a fluoride. Beside Cl and Br, r²SCAN left that ion partly divalent, and its shift 4 mm/s too low.", "In a metal, Eu that is really trivalent or of intermediate valence can come out too nearly divalent, with a shift that is several mm/s too low.", "The remaining notes are on the crystal's structure and ground state.", "r²SCAN puts Eu's filled 4f levels too high, which narrows the gap of a compound of divalent Eu or closes it, and its volume can be 5% too small.", "r²SCAN can choose the wrong magnetic order in a metal."], "values": {"sites": {"Eu": {"isomer_shift_mm_per_s": -11.4, "quadrupole_coupling_mm_per_s": 0}}}, "structure": {"cell": {"a": 3.789}, "sites": [["Eu", "1a", 0, 0, 0], ["Pd", "1b", 0.5, 0.5, 0.5], ["H", "3c", 0, 0.5, 0.5]], "relaxed_in": "r²SCAN", "starting_structure": "a measured one, of the deuterated compound, from the Crystallography Open Database"}, "ground_state": {"method": "r²SCAN", "program": "dft", "energy_above_hull_meV_per_atom": 0, "magnetic_order": "ferromagnetic"}, "notes_on_the_results": {"notes": ["No hyperfine field is given, since in our tests at Eu and Gd its contact part was 3 to 8 times the whole measured field."]}, "run_times": {"this_property": ["r²SCAN single point with electric field gradients, 2 runs (5 atoms, spin-polarised): 17 s (3,456 k-points) and 23 s (6,750 k-points) on 4 vCPUs (AMD EPYC)."]}}